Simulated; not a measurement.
{"formula": "LaAgOTe", "space_group": "P4/nmm", "property": "Seebeck coefficient against doping and temperature", "of": {"carriers": "electrons"}, "method": {"name": "Boltzmann equation at a constant relaxation time, on HSE06's bands with spin–orbit coupling, as our own script fitted them to its levels and r²SCAN's", "program": "The DFT code and BoltzTraP2 26.3.1", "known_error": "In our only tests with gaps over 1 eV in r²SCAN, on three oxides and TiCoSb, whose gaps reach 2.2 eV, it fell short of all 14 measured coefficients, typically by a third."}, "notes": ["BoltzTraP2 interpolated the bands from 181 k-points that symmetry leaves distinct, and misses further points near the edges by about 2 meV.", "Each mass is that of one parabolic band with as many electrons and the same conductivity or Seebeck coefficient.", "The values without an axis are for grains of all orientations side by side.", "While one sign of carrier conducts, the coefficient depends on how the relaxation time changes with energy, and not on its length. The second set of values has scattering in proportion to the density of states, which in doped crystals missed measurements by more, nearly always falling short, and sometimes had the wrong sign.", "Doping only moves the Fermi level in the static crystal's bands, which is crude at 10²¹ per cm³. Phonon drag and polarons are left out, and whether the crystal can be so doped or so heated isn't calculated.", "The remaining notes are on the crystal's structure and ground state.", "r²SCAN puts Cu's and Ag's filled d levels too high, so such a compound's gap is typically 0.6 to 1.1 eV too narrow, and can close.", "With spin–orbit coupling a gap in r²SCAN is usually too narrow, so it needn't be nearer the real one than the gap without."], "caution": "Some of these results are doubtful; see the notes after them.", "values": {"net_doping_per_cm3": [1e+18, 1e+19, 1e+20, 1e+21], "seebeck_coefficient_microvolt_per_K": {"300 K": [-610, -415, -233, -87], "600 K": [-716, -518, -322, -141], "900 K": [-762, -564, -366, -174]}, "seebeck_coefficient_with_scattering_by_density_of_states_microvolt_per_K": {"300 K": [-413, -220, -67, -59], "600 K": [-575, -378, -198, -97], "900 K": [-662, -465, -274, -121]}, "seebeck_coefficient_by_axis_microvolt_per_K": {"a": {"300 K": [-595, -401, -223, -79], "600 K": [-706, -508, -314, -138], "900 K": [-760, -562, -365, -178]}, "c": {"300 K": [-628, -432, -244, -93], "600 K": [-725, -527, -330, -144], "900 K": [-763, -565, -367, -170]}}, "conductivity_over_relaxation_time_1e18_per_ohm_m_s": {"300 K": [0.035, 0.35, 3.3, 30], "600 K": [0.031, 0.31, 3.1, 30], "900 K": [0.029, 0.29, 2.9, 28]}, "conductivity_over_relaxation_time_by_axis_1e18_per_ohm_m_s": {"a": {"300 K": [0.029, 0.28, 2.5, 21], "600 K": [0.023, 0.23, 2.2, 20], "900 K": [0.021, 0.21, 2.1, 19]}, "c": {"300 K": [0.049, 0.49, 4.7, 48], "600 K": [0.048, 0.48, 4.8, 48], "900 K": [0.046, 0.46, 4.6, 45]}}, "fermi_level_above_the_conduction_band_bottom_eV": {"300 K": [-0.1, -0.03, 0.03, 0.15], "600 K": [-0.28, -0.16, -0.03, 0.13], "900 K": [-0.48, -0.3, -0.12, 0.1]}, "conductivity_mass_in_electron_masses": {"300 K": [0.8, 0.81, 0.86, 0.93], "600 K": [0.9, 0.91, 0.91, 0.95], "900 K": [0.97, 0.97, 0.97, 1.0]}, "seebeck_mass_in_electron_masses": {"300 K": [2.5, 2.5, 2.7, 3.1], "600 K": [2.8, 2.8, 2.8, 2.8], "900 K": [2.7, 2.7, 2.7, 2.5]}, "highest_power_factor_over_relaxation_time_1e10_W_per_m_K2_s": {"300 K": 23, "600 K": 60, "900 K": 84}, "doping_at_that_power_factor_per_cm3": {"300 K": 6e+20, "600 K": 9e+20, "900 K": 1e+21}, "seebeck_coefficient_at_that_power_factor_microvolt_per_K": {"300 K": -110, "600 K": -150, "900 K": -174}, "gap_of_these_bands_eV": 2.14}, "structure": {"origin_choice": 2, "cell": {"a": 4.236, "c": 9.983}, "sites": [["Ag", "2a", 0.75, 0.25, 0], ["La", "2c", 0.25, 0.25, 0.3838], ["O", "2b", 0.75, 0.25, 0.5], ["Te", "2c", 0.25, 0.25, 0.802]], "relaxed_in": "r²SCAN", "starting_structure": "a calculated one, made by putting other elements into a structure from the Materials Project or the Crystallography Open Database and relaxing it with the learned potential PET-OMat"}, "ground_state": {"method": "r²SCAN", "program": "dft", "energy_above_hull_meV_per_atom": 0, "magnetic_order": "none"}, "notes_on_the_results": {"notes": ["The bands are r²SCAN's, corrected by a fit to HSE06's own levels at 67 k-points. Near the edges the fit misses a point that is left out of it by about 16 meV, on average.", "The bands have a gap of 2.14 eV, against a gap of 1.79 eV in r²SCAN with spin–orbit coupling. HSE06 places f bands only roughly, so these results would be unreliable if the narrow f bands of La lay near a band edge, which this calculation doesn't tell.", "Within 0.3 eV of their bottom, the conduction bands have minima at Γ (one valley), at a point near k = (0.42, 0.39, 0) (one valley, 0.04 eV higher) and at a point near k = (0.5, 0.33, 0) (4 valleys, 0.10 eV higher). Here k is in the reciprocal axes of the conventional cell. Near the conduction band's bottom the fit misses one of HSE06's own levels by 26 meV, so a valley there may be only the fit's, and the electrons' masses and coefficients may be well off. Valleys with a barrier of under 15 meV between them count as one.", "The highest power factor is sought among the dopings of 10¹⁷ to 10²¹ per cm³ that give the coefficient the carriers' own sign, and leave the Fermi level within 0.5 eV of the gap. At 900 K it is still rising at one of those limits."]}, "run_times": {"this_property": ["r²SCAN+SOC single point with band energies, 5 runs (8 atoms, 64 k-points): from 11 s (bands at 18 k-points) to 29 s (bands at 59 k-points) on 16 vCPUs, summing to 93 s.", "r²SCAN+SOC single point with band energies (8 atoms, 64 k-points, bands at 6 k-points): 27 s on 4 vCPUs (Intel Xeon).", "Gaussian-process model of a hybrid's correction to the bands, 4 runs: 1 to 2 s each on 4 vCPUs (AMD EPYC), summing to 7 s.", "HSE06+SOC single point with band energies, 3 runs (8 atoms, 18 k-points, light settings): from 1.8 min (bands at 19 k-points) to 2.4 min (bands at 23 k-points) on 16 vCPUs (Intel Xeon), summing to 6.4 min.", "BoltzTraP2, band interpolation and Boltzmann transport (8 atoms, 6 bands, 181 irreducible k-points): 4 s on 4 vCPUs (AMD EPYC).", "BoltzTraP2, band interpolation and search for valleys (8 atoms, 6 bands, 181 irreducible k-points): 3 s on 4 vCPUs (AMD EPYC).", "Together these used 2.2 vCPU-hours."]}}